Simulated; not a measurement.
{"formula": "SrMgNi4", "space_group": "F-43m", "property": "relaxed structure and formation energy", "method": {"name": "r²SCAN", "program": "dft", "known_error": "On magnetic metals in our tests, it missed measured formation enthalpies by 0.08 eV per atom and volumes by 2% on average. Its competing phases and elements may have used any of our builds. Put on one zero, their energies agreed within 0.13 meV per atom in nine of ten, but about one magnetic run in fifty ended in another state."}, "notes": ["A learned potential took the relaxation's first steps, and DFT finished it. No distortion of lower symmetry was looked for, except any that an order of spins or orbitals brings, so the crystal may be unstable against one.", "The hull is built from a list of measured and predicted phases of these elements, in the same method. Most of those were relaxed by a learned potential and then loosely by DFT, which in a few left the potential's cell as it was.", "In our tests the cohesive energies of 22 transition metals missed by 0.4 eV per atom on average, and a compound carries its elements' errors in proportion.", "The states at the Fermi level are averaged over about 0.1 eV.", "Our list of phases has no other structure of this formula, so none was compared."], "caution": "Some of these results are doubtful; see the notes after them.", "values": {"formation_energy_eV_per_atom": 0.017, "energy_above_hull_meV_per_atom": 121, "cohesive_energy_eV_per_atom": 3.67, "band_gap_eV": 0.0, "states_at_fermi_level_per_eV_per_atom": 0.7, "unenhanced_sommerfeld_coefficient_mJ_per_K2_per_mol_of_atoms": 1.64, "density_g_per_cm3": 6.46, "volume_Å3_per_atom": 14.85, "magnetic_order": "ferromagnetic", "kind_of_order_is_decided_in_this_method": true, "net_moment_μB_per_formula_unit": 1.46, "dimensions_of_bonding": 3, "is_polar": false, "nearest_neighbours_Å": {"Ni–Ni": 2.48, "Mg–Ni": 2.94, "Sr–Ni": 2.94}, "neighbours": {"Sr": "12 Ni at 2.94 Å and 4 Mg at 3.07 Å", "Mg": "12 Ni at 2.94 Å and 4 Sr at 3.07 Å", "Ni": "6 Ni (3 at 2.48 and 3 at 2.54 Å), 3 Mg at 2.94 Å and 3 Sr at 2.94 Å [icosahedron]"}, "lowest_mixture_of_other_formulas": [{"formula": "MgNi2", "space_group": "P6_3/mmc", "share_of_atoms": 0.5, "formation_energy_eV_per_atom": -0.167, "structure_is_from": "the Materials Project"}, {"formula": "Sr2Ni3", "space_group": "P-3m1", "share_of_atoms": 0.417, "formation_energy_eV_per_atom": -0.048, "structure_is_from": "OQMD"}, {"formula": "Ni", "share_of_atoms": 0.083}], "energy_above_that_mixture_meV_per_atom": 121}, "structure": {"cell": {"a": 7.09}, "sites": [["Sr", "4a", 0, 0, 0], ["Mg", "4c", 0.25, 0.25, 0.25], ["Ni", "16e", 0.6235, 0.6235, 0.6235]], "relaxed_in": "r²SCAN", "before_relaxation": {"source": "a calculated one from the Alexandria database", "space_group": "F-43m", "cell": {"a": 7.158}, "sites": [["Sr", "4a", 0, 0, 0], ["Mg", "4c", 0.25, 0.25, 0.25], ["Ni", "16e", 0.6237, 0.6237, 0.6237]]}}, "notes_on_the_results": {"notes": ["The formation energy is relative to fcc Sr (ferromagnetic in r²SCAN, unlike the real metal; the moments lower that metal by about 8 meV per Sr atom), hcp Mg and ferromagnetic fcc Ni.", "The relaxed crystal is itself among the listed phases, one built by analogy with a form of CaMgNi₄.", "DFT often gives a metal weak moments that the real one lacks, so this one's may not be real."]}, "run_times": {"relaxation_and_ground_state": ["The learned potential PET-OMat, first guess at the structure, which DFT may not use (6 atoms): 9 s on 4 vCPUs (AMD EPYC).", "r²SCAN single point, 9 runs: from 7 s (6 atoms, 8×8×8 k-mesh, light settings) to 56 s (12 atoms, 256 k-points, spin-polarised, light settings) on 4 vCPUs (Intel Xeon), summing to 4.2 min.", "r²SCAN single point (12 atoms, 256 k-points, spin-polarised, light settings): 11 s on 16 vCPUs (Intel Xeon).", "r²SCAN relaxation (6 atoms, 432 k-points, spin-polarised, 4 steps): 19 s on 4 vCPUs (Intel Xeon).", "r²SCAN single point (6 atoms, 8×8×8 k-mesh, spin-polarised, light settings): 1.9 min on 4 vCPUs (Intel Xeon).", "r²SCAN single point with band energies (6 atoms, 1,024 k-points, bands at 96 k-points, spin-polarised): 33 s on 4 vCPUs (Intel Xeon).", "Together these used 31 vCPU-minutes."]}}